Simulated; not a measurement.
{"formula": "NaBa3PdO6", "space_group": "R-3c", "property": "plasma frequency and Fermi velocity", "method": {"name": "r²SCAN", "program": "The DFT code and BoltzTraP2 26.3.1", "known_error": "In our tests on 28 metals, its plasma frequencies missed the measured ones by 13% in the median and were mostly too high, most of all in the magnets Fe and FeSn, at 1.7 and 2.6 times the measured."}, "notes": ["BoltzTraP2 interpolated the bands from 1340 irreducible k-points. The sums over the Fermi surface are at 300 K, without spin–orbit coupling. The plasma frequency is Drude's, unscreened. All electrons are taken to have one mean free path λ, which isn't calculated. Correlations that make electrons heavier are left out.", "These are the figures of the magnetic order that is given, and can change much with that order.", "The remaining notes are on the crystal's structure and ground state.", "Without a U, r²SCAN can turn an insulating oxide or halide with moments into a metal.", "r²SCAN can give a metal moments that are too large, or that the real one lacks, and can choose the wrong order."], "caution": "The crystal's structure or ground state is in some doubt; see the notes after the results.", "structure": {"cell": {"a": 10.096, "c": 11.913}, "sites": [["Na", "6a", 0, 0, 0.25], ["Ba", "18e", 0.3592, 0, 0.25], ["Pd", "6b", 0, 0, 0], ["O", "36f", 0.018, 0.1695, 0.4001]], "relaxed_in": "r²SCAN", "starting_structure": "a calculated one from the Open Quantum Materials Database"}, "values": {"plasma_frequency_eV": 0.81, "rms_fermi_velocity_1e5_m_per_s": 0.79, "resistivity_times_mean_free_path_1e-16_ohm_m2": 64.6, "lowest_plasma_frequency_eV": 0.8, "highest_plasma_frequency_eV": 0.82, "resistivity_times_mean_free_path_along_best_axis_1e-16_ohm_m2": 61.5, "resistivity_times_mean_free_path_along_worst_axis_1e-16_ohm_m2": 71.9, "spin_polarisation_of_current_percent": -99}, "ground_state": {"method": "r²SCAN", "program": "dft", "energy_above_hull_meV_per_atom": 0, "magnetic_order": "ferromagnetic"}, "notes_on_the_results": {"notes": ["The plasma frequency is 0.82 eV in the ab plane and 0.80 along c, with a root mean square of 0.81.", "The resistivity times λ is 61.5 × 10⁻¹⁶ Ω m² in the ab plane and 71.9 along c, with a harmonic mean of 64.6.", "The mean plasma frequency is 0.04 eV for the majority spin and 0.81 eV for the minority spin, which add in squares. In these sums the two spins have 0.00 and 0.65 states per eV and atom. With one relaxation time, the current's spin polarisation is 99%, in favour of the minority spin.", "The remaining notes are on the crystal's structure and ground state.", "The Pd ions lie on a symmetry axis and, by a rough count from the net moment, may have their d level partly filled. Uniform strains that split it led to no clearly lower state, but no run started from a Jahn–Teller distortion that alternates from ion to ion. So r²SCAN could have missed a gap that needs such a distortion, or an order of the orbitals or charges.", "The ground state's Fermi level lies about 0.2 eV below a gap of about 2.1 eV, with 2 holes between them for every 22 atoms."]}, "run_times": {"this_property": ["r²SCAN single point with band energies, 11 runs (22 atoms, 8×8×8 k-mesh, spin-polarised): from 43 s (bands at 213 k-points) to 2.3 min (bands at 320 k-points) on 16 vCPUs, summing to 17 min.", "BoltzTraP2, band interpolation and Boltzmann transport, 5 runs (22 atoms, 16 bands): from 4 s (35 irreducible k-points) to 17 s (1,340 irreducible k-points) on 4 vCPUs, summing to 35 s.", "Together these used 4.7 vCPU-hours."]}}